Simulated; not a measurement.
{"series": "on several surfaces: first Hf(NEtMe)₄ binds at X–H and loses NEtMe as HNEtMe; and in this step the radical O replaces the grafted group's NEtMe, which leaves as a radical", "what_changes": "the surface", "about": "These values are gathered from the members' own records, and the series may have further members that aren't given here. A pair of members is compared in the methods that have both. The methods disagree on it if two put it in opposite orders, each by more than any stated margin, and it's otherwise too close to tell if one is within that margin. Signs are counted likewise. A percentage is null where the mean size is within the margin. Agreement between methods doesn't show that they're right.", "quantities": [{"quantity": "the reaction energy, in eV", "methods_and_checks": ["Plane-wave PAW DFT on slabs in the DFT code, with no zero-point terms. A learned potential proposed the structures, r²SCAN+rVV10 converged them, and any other method is a single point on those. This sort of step hasn't been checked against measurements. Where 17 of our saddles' energies from the gas were set against experiments, mostly for small molecules on silicon and metals, r²SCAN+rVV10 was off by 0.38 eV on average (70% of their mean size), and too low in 16. On the same structures the error was 0.30 eV (55%) in rev-vdW-DF2, 0.28 eV (51%) in RPBE. RPBE has no dispersion term, so can put a state that dispersion binds, as it does a large adsorbed molecule, far too high. The methods' agreement is therefore also counted without it."], "members": [{"member": "hydroxylated monoclinic HfO₂(-111), with 2.3 terminal OH and 2.3 bridging OH per nm²", "note": "Its own record lists a doubt. In RPBE another of its products lies lower.", "r²SCAN+rVV10": -2.75, "HSE06-D3(BJ)": -2.34, "rev-vdW-DF2": -2.82, "RPBE": -3.6}, {"member": "α-cristobalite SiO₂(101) with 4.9 single silanols per nm²", "note": "In RPBE another of its products lies lower.", "r²SCAN+rVV10": -2.58, "HSE06-D3(BJ)": -2.16, "rev-vdW-DF2": -2.78, "RPBE": -3.45}], "agreement": {"margin": 0.03, "all methods but RPBE": {"on_each_member's_sign": {"agree": 2, "disagree": 0}, "on_each_pair's_order": {"agree": 1, "disagree": 0}}, "all methods": {"on_each_member's_sign": {"agree": 2, "disagree": 0}, "on_each_pair's_order": {"agree": 1, "disagree": 0}}, "HSE06-D3(BJ) against r²SCAN+rVV10": {"on_each_member's_sign": {"agree": 2, "disagree": 0}, "on_each_pair's_order": {"agree": 1, "disagree": 0}, "mean_difference": 0.415, "mean_absolute_difference_as_percent_of_the_mean_size": 15.6, "mean_absolute_difference_in_changes_between_members_as_percent_of_their_mean_size": 5.9}, "rev-vdW-DF2 against r²SCAN+rVV10": {"on_each_member's_sign": {"agree": 2, "disagree": 0}, "on_each_pair's_order": {"agree": 1, "disagree": 0}, "mean_difference": -0.135, "mean_absolute_difference_as_percent_of_the_mean_size": 5.1, "mean_absolute_difference_in_changes_between_members_as_percent_of_their_mean_size": 76.5}, "RPBE against r²SCAN+rVV10": {"on_each_member's_sign": {"agree": 2, "disagree": 0}, "on_each_pair's_order": {"agree": 1, "disagree": 0}, "mean_difference": -0.86, "mean_absolute_difference_as_percent_of_the_mean_size": 32.3, "mean_absolute_difference_in_changes_between_members_as_percent_of_their_mean_size": 11.8}}}]}